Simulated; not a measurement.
{"material": "P-3m1 PtSe₂(0001) on P-4m2 AlInAs₂(100) [zincblende (110)]", "family": "metals on semiconductors and insulators", "design": {"substrate": "AlInAs2", "film": "PtSe2", "fit": 1}, "method": "One abrupt interface between two stoichiometric slabs in vacuum, at 0 K, with the film strained to the substrate. Indices are on the axes of each space group's standard setting. Each crystal was relaxed beforehand in r²SCAN+rVV10 in VASP. The learned potential PET-MAD ranked its faces and endings, and with D3 chose the arrangement, and but for magnetic metals and some other magnets set the film's thinning and inner displacements and each slab's far face, which DFT holds as they are. r²SCAN+rVV10 in our DFT code (PAW, 480 eV, dipole correction) relaxed up to 6 Å on each side of the interface, and the same atoms of each slab alone, for up to three pairs of endings. The values are those of the pair with the highest work of separation less the cost of its two cuts, which is the potential's less what the bare slabs gain in DFT. Band edges are those of the unstrained bulk crystals in HSE06, plus any spin–orbit shift from r²SCAN in VASP, lined up by the atoms' potentials in each slab's middle, and followed to the interface along any field there.", "check_against_measurements": {"summary": "The barriers were compared with published measurements on 249 pairs, whatever face was measured and with a pair's two barriers related by its measured gap, and were 0.45 eV off for electrons and 0.53 for holes (root mean square), with the largest misses on wide gaps. Their differences between two substrates under one metal beat predicting none, though for electrons only narrowly without the gaps of over 5 eV, but those between two metals on one substrate didn't: they were 0.44 eV off against 0.38, though 70% of those measured at 0.2 eV or more had the right sign. The works were compared with those of 62 pairs, mostly from liquid drops on ceramics or glass and then raised by 28% (the median by which the solid metals' calculated surface energies exceed their liquids' measured surface tensions), and were 0.76 J/m² too high on average, most of all on nitrides, SiC and diamond, and their differences were worse than predicting none (1.04 against 0.54 J/m²). The dipole is unchecked. Where two metals' barriers were calculated to differ by 0.65 eV or more, the measured difference was typically a third of that, so a ranking of metals is the calculation's, and may not hold in real contacts. The 25 electron barriers that were calculated at 0.6 eV or less, with 1.5 eV or more for holes, were 0.5 eV too low on average. About a fifth of the library was added after this comparison: most of its magnets, ordered alloys and semimetals, every crystal of over 24 atoms, and those with Pr, Nd or a noble gas. Eleven electron barriers with those metals, seven of them Cr's, were then 0.77 eV off, or 0.43 without Cr on BN, which was 2.2 eV too low. Three more were stopped unfinished.", "properties": {"electron barrier": {"bar": "missed, with an error in a change of substrate of 0.63 eV, against a bar of 0.40 and 1.31 for predicting no change", "least_change_taken_as_resolved": "0.65 eV"}, "hole barrier": {"bar": "missed, with an error in a change of substrate of 0.80 eV, against a bar of 0.40 and 1.71 for predicting no change", "least_change_taken_as_resolved": "0.8 eV"}}, "failed": {"a barrier's change between two metals on one substrate": "an error of 0.44 eV, against a bar of 0.40 and 0.38 for predicting no change", "work of separation": "an error in a change of 1.04 J/m², against a bar of 0.45 and 0.54 for predicting no change"}}, "known_limit": "Against measurements of liquid metals on crystals with a gap, this method's works of separation did worse than predicting no change. They are those of ideal, clean faces, and can be many times the measured ones, above all on diamond, SiC and nitrides.", "warnings": ["Under this face, AlInAs₂'s ordered cell has planes with unlike shares of In and Al, where a random alloy's are alike. So its bare levels and the values belong to this ordering and ending, and needn't be the alloy's.", "AlInAs₂ is a small ordered cell, which stands for a crystal whose mixed atoms are usually disordered. Its gap and band edges may differ from a random one's by a few tenths of an eV.", "Nothing tests how far the two crystals would react in time, or whether this interface could be grown. Other faces, endings or oxygen contents can give very different values."], "caution": "Some of these results are doubtful; see the notes after them.", "substrate": {"formula": "AlInAs2", "space_group": "P-4m2", "lattice_lengths_A": [4.14, 4.14, 5.898], "face": "(100)", "cells_in_the_ending": 1, "outer_planes_before_relaxing": "InAs, AlAs at 2.1 Å", "on_the_relaxed_bare_face": "each element's outermost atom lies at a depth of 0.0 Å for As, 0.7 Å for In and 2.2 Å for Al", "hse06_gap_eV": 1.4, "r2scan_rvv10_gap_without_spin_orbit_coupling_eV": 1.22, "spin_orbit_coupling_included": true, "bare_ionisation_energy_eV": 5.33, "bare_electron_affinity_eV": 3.93}, "film": {"formula": "PtSe2", "space_group": "P-3m1", "lattice_lengths_A": [3.73, 3.73, 5.346], "face": "(0001)", "cells_in_the_ending": 1, "outer_planes_before_relaxing": "Se, Pt at 1.3 Å, Se at 2.6 Å", "on_the_relaxed_bare_face": "each element's outermost atom lies at a depth of 0.0 Å for Se and 1.3 Å for Pt", "note": "The lattice lengths are the unstrained crystal's, and the bare levels the strained film's.", "bare_work_function_eV": 4.96}, "fit": "12 cells of PtSe₂(0001) on 6 of AlInAs₂(100), with [11-20] along [011], in 146.5 Å² and 252 atoms; the film is strained by +4.9% and −3.4% in the plane and −0.6% along its normal", "values": {"electron_barrier_eV": 0.85, "hole_barrier_eV": 0.55, "work_of_separation_J_per_m2": 0.31, "shortest_distance_across_A": 3.21, "interface_dipole_eV": 0.18}, "standard_errors": {"work_of_separation_J_per_m2": 0.01, "electron_barrier_eV": 0.12, "hole_barrier_eV": 0.12, "interface_dipole_eV": 0.08, "shortest_distance_across_A": 0.35}, "definitions": {"electron_barrier_eV": "The substrate's conduction edge less the Fermi level.", "hole_barrier_eV": "The Fermi level less the substrate's valence edge.", "work_of_separation_J_per_m2": "The energy to part the interface into two relaxed slabs, with the film still strained.", "shortest_distance_across_A": "The shortest distance between an atom of the substrate and one of the film.", "interface_dipole_eV": "How far joining raises the film's levels against the substrate's, from where a common vacuum level puts them.", "standard_errors": "Rough allowances for tied endings, a field in a slab, charge in r²SCAN's bands or a semimetal's gap on the k-mesh. They aren't statistical, and leave out the method's own error."}, "search": ["the learned potential PET-MAD, with D3's dispersion, relaxed 32 placings of 2 pairs of endings, and has a work of separation of 0.32 J/m² for this one", "AlInAs₂ ends, before relaxing and in one cell of its face, in InAs, AlAs at 2.1 Å", "PtSe₂ ends, before relaxing and in one cell of its face, in Se, Pt at 1.3 Å, Se at 2.6 Å", "AlInAs₂'s indices are on its ordered cell's axes, and its (100) is the (110) face of its parent zincblende"], "other_endings": ["in the same DFT with AlInAs₂ ending in AlAs, InAs at 2.1 Å, which ranks 0.02 J/m² behind: electron barrier 0.68 eV, hole barrier 0.72 eV, dipole +0.24 eV and work of separation 0.28 J/m², with a bare ionisation energy of 5.44 eV for AlInAs₂ and Se–Al nearest across (its joined cell's furthest atom, of Se, moved 0.56 Å)", "another pair of endings ties with the first, in this ranking or in the potential's alone, so its values could have come first"], "bonding": "shortest distance across 3.21 Å (Se–As, the film's atom first); contacts within 1.17 times their covalent radii and 0.7 Å of both atoms' shortest: none", "structure": {"cell_A": [[4.14, 5.898, 0.0], [-16.559, 11.796, 0.0], [0.0, 0.0, 53.76]], "symbols": "Al As In As Al As In As Al As In As Al As In As Al As In As Al As In As Al As In As Al As In As Al As In As Al As In As Al As In As Al As In As Al As In As Al As In As Al As In As Al As In As Al As In As Al As In As Al As In As Al As In As Al As In As Al As In As Al As In As Al As In As Al As In As Al As In As Al As In As Al As In As Al As In As Al As In As Al As In As Al As In As Al As In As Al As In As Al As In As Al As In As Se Pt Se Se Pt Se Se Pt Se Se Pt Se Se Pt Se Se Pt Se Se Pt Se Se Pt Se Se Pt Se Se Pt Se Se Pt Se Se Pt Se Se Pt Se Se Pt Se Se Pt Se Se Pt Se Se Pt Se Se Pt Se Se Pt Se Se Pt Se Se Pt Se Se Pt Se Se Pt Se Se Pt Se Se Pt Se Se Pt Se Se Pt Se Se Pt Se Se Pt Se Se Pt Se Se Pt Se Se Pt Se Se Pt Se Se Pt Se Se Pt Se Se Pt Se", "substrate_atoms": 144, "positions_from_the_learned_potential_A": [[-10.35, 14.35, 8.11], [-12.42, 13.27, 7.37], [-12.42, 11.83, 9.6], [-10.35, 16.12, 9.78], [-10.35, 14.73, 11.82], [-12.42, 13.37, 11.76], [-12.42, 11.8, 13.86], [-10.35, 16.09, 13.86], [-10.35, 14.75, 15.93], [-12.42, 13.4, 15.93], [-12.42, 11.8, 18.0], [-10.35, 16.09, 18.0], [-10.35, 14.75, 20.07], [-12.42, 13.4, 20.07], [-12.42, 11.8, 22.14], [-10.35, 16.09, 22.14], [-10.35, 14.75, 24.21], [-12.42, 13.4, 24.21], [-12.45, 11.8, 26.29], [-10.37, 16.08, 26.28], [-10.38, 14.74, 28.36], [-12.44, 13.37, 28.42], [-12.41, 11.37, 30.1], [-10.36, 15.82, 30.54], [-6.21, 8.45, 8.11], [-8.28, 7.37, 7.37], [-8.28, 5.93, 9.6], [-6.21, 10.22, 9.78], [-6.21, 8.83, 11.82], [-8.28, 7.47, 11.76], [-8.28, 5.9, 13.86], [-6.21, 10.2, 13.86], [-6.21, 8.85, 15.93], [-8.28, 7.5, 15.93], [-8.28, 5.9, 18.0], [-6.21, 10.2, 18.0], [-6.21, 8.85, 20.07], [-8.28, 7.5, 20.07], [-8.28, 5.9, 22.14], [-6.21, 10.2, 22.14], [-6.21, 8.85, 24.21], [-8.28, 7.5, 24.21], [-8.26, 5.89, 26.25], [-6.21, 10.2, 26.26], [-6.21, 8.89, 28.35], [-8.28, 7.54, 28.31], [-4.18, 11.46, 29.95], [-6.21, 10.01, 30.52], [-10.35, 8.45, 8.11], [-8.28, 13.27, 7.37], [-8.28, 11.83, 9.6], [-10.35, 10.22, 9.78], [-10.35, 8.83, 11.82], [-8.28, 13.37, 11.76], [-8.28, 11.8, 13.86], [-10.35, 10.2, 13.86], [-10.35, 8.85, 15.93], [-8.28, 13.4, 15.93], [-8.28, 11.8, 18.0], [-10.35, 10.2, 18.0], [-10.35, 8.85, 20.07], [-8.28, 13.4, 20.07], [-8.28, 11.8, 22.14], [-10.35, 10.2, 22.14], [-10.35, 8.85, 24.21], [-8.28, 13.4, 24.21], [-8.29, 11.79, 26.26], [-10.37, 10.19, 26.26], [-10.36, 8.86, 28.34], [-8.29, 13.4, 28.34], [-8.29, 11.39, 29.97], [-10.32, 9.93, 30.52], [-2.07, 8.45, 8.11], [-4.14, 7.37, 7.37], [-4.14, 5.93, 9.6], [-2.07, 10.22, 9.78], [-2.07, 8.83, 11.82], [-4.14, 7.47, 11.76], [-4.14, 5.9, 13.86], [-2.07, 10.2, 13.86], [-2.07, 8.85, 15.93], [-4.14, 7.5, 15.93], [-4.14, 5.9, 18.0], [-2.07, 10.2, 18.0], [-2.07, 8.85, 20.07], [-4.14, 7.5, 20.07], [-4.14, 5.9, 22.14], [-2.07, 10.2, 22.14], [-2.07, 8.85, 24.21], [-4.14, 7.5, 24.21], [-4.11, 5.9, 26.27], [-2.05, 10.19, 26.28], [-2.06, 8.9, 28.4], [-4.13, 7.56, 28.33], [-4.18, 5.6, 30.0], [-2.11, 10.08, 30.56], [-14.49, 14.35, 8.11], [-0.0, 1.47, 7.37], [0.0, 0.03, 9.6], [2.07, 4.32, 9.78], [-14.49, 14.73, 11.82], [-0.0, 1.58, 11.76], [0.0, 0.0, 13.86], [2.07, 4.3, 13.86], [2.07, 2.95, 15.93], [0.0, 1.6, 15.93], [0.0, 0.0, 18.0], [2.07, 4.3, 18.0], [2.07, 2.95, 20.07], [0.0, 1.6, 20.07], [0.0, 0.0, 22.14], [2.07, 4.3, 22.14], [2.07, 2.95, 24.21], [0.0, 1.6, 24.21], [-0.02, 0.01, 26.31], [2.07, 4.27, 26.3], [2.06, 2.95, 28.41], [-0.01, 1.6, 28.44], [-12.41, 17.33, 30.17], [2.03, 4.1, 30.57], [-2.07, 2.56, 8.11], [-0.0, 7.37, 7.37], [0.0, 5.93, 9.6], [-2.07, 4.32, 9.78], [-2.07, 2.93, 11.82], [-0.0, 7.47, 11.76], [-0.0, 5.9, 13.86], [-2.07, 4.3, 13.86], [-2.07, 2.95, 15.93], [0.0, 7.5, 15.93], [-0.0, 5.9, 18.0], [-2.07, 4.3, 18.0], [-2.07, 2.95, 20.07], [0.0, 7.5, 20.07], [-0.0, 5.9, 22.14], [-2.07, 4.3, 22.14], [-2.07, 2.95, 24.21], [0.0, 7.5, 24.21], [0.01, 5.91, 26.29], [-2.05, 4.27, 26.3], [-2.06, 2.99, 28.44], [0.0, 7.54, 28.39], [-0.01, 5.58, 30.1], [-2.13, 4.18, 30.59], [-1.47, 1.46, 46.39], [0.52, 2.25, 45.1], [-1.27, 3.54, 43.82], [-1.24, 1.33, 41.15], [0.75, 2.13, 39.86], [-1.05, 3.41, 38.56], [-1.0, 1.18, 35.92], [1.0, 1.99, 34.66], [-0.77, 3.24, 33.35], [-3.2, 4.9, 46.39], [-1.2, 5.69, 45.1], [-3.0, 6.98, 43.82], [-2.97, 4.77, 41.15], [-0.98, 5.57, 39.86], [-2.78, 6.86, 38.56], [-2.72, 4.64, 35.9], [-0.73, 5.43, 34.61], [-2.53, 6.73, 33.31], [0.6, 4.41, 46.39], [2.59, 5.2, 45.1], [0.8, 6.49, 43.82], [0.83, 4.28, 41.15], [2.82, 5.08, 39.86], [1.02, 6.36, 38.56], [1.06, 4.16, 35.91], [3.06, 4.93, 34.61], [1.25, 6.25, 33.31], [-1.13, 7.85, 46.39], [-3.27, 2.74, 45.1], [-5.07, 4.03, 43.82], [-0.9, 7.72, 41.15], [-3.05, 2.62, 39.86], [-4.85, 3.91, 38.56], [-0.66, 7.57, 35.91], [-2.79, 2.48, 34.64], [-4.58, 3.73, 33.35], [-6.99, 5.39, 46.39], [-4.99, 6.19, 45.1], [-6.79, 7.47, 43.82], [-6.76, 5.26, 41.15], [-4.77, 6.06, 39.86], [-6.57, 7.35, 38.56], [-6.5, 5.12, 35.91], [-4.52, 5.91, 34.61], [-6.33, 7.2, 33.32], [-8.72, 8.83, 46.39], [-6.72, 9.63, 45.1], [-8.52, 10.91, 43.82], [-8.49, 8.7, 41.15], [-6.5, 9.5, 39.86], [-8.3, 10.79, 38.56], [-8.26, 8.56, 35.93], [-6.25, 9.35, 34.65], [-8.06, 10.64, 33.38], [-4.92, 8.34, 46.39], [-2.92, 9.13, 45.1], [-4.72, 10.42, 43.82], [-4.69, 8.21, 41.15], [-2.7, 9.01, 39.86], [-4.5, 10.3, 38.56], [-4.46, 8.06, 35.92], [-2.45, 8.86, 34.64], [-4.25, 10.13, 33.37], [-6.65, 11.78, 46.39], [-8.79, 6.68, 45.1], [-10.59, 7.96, 43.82], [-6.42, 11.65, 41.15], [-8.56, 6.55, 39.86], [-10.37, 7.84, 38.56], [-6.16, 11.49, 35.94], [-8.32, 6.39, 34.65], [-10.12, 7.67, 33.35], [-12.51, 9.32, 46.39], [-10.51, 10.12, 45.1], [-12.31, 11.4, 43.82], [-12.28, 9.19, 41.15], [-10.29, 9.99, 39.86], [-12.09, 11.28, 38.56], [-12.06, 9.06, 35.93], [-10.05, 9.84, 34.65], [-11.87, 11.17, 33.37], [-14.24, 12.76, 46.39], [-12.24, 13.56, 45.1], [-14.04, 14.84, 43.82], [-14.0, 12.63, 41.15], [-12.01, 13.43, 39.86], [-13.82, 14.72, 38.56], [-13.77, 12.47, 35.94], [-11.77, 13.29, 34.68], [-13.53, 14.54, 33.36], [-10.44, 12.27, 46.39], [-8.44, 13.07, 45.1], [-10.24, 14.35, 43.82], [-10.21, 12.14, 41.15], [-8.22, 12.94, 39.86], [-10.02, 14.23, 38.56], [-9.96, 11.98, 35.95], [-7.97, 12.78, 34.68], [-9.75, 14.04, 33.36], [-12.17, 15.71, 46.39], [-14.31, 10.61, 45.1], [-16.11, 11.89, 43.82], [-11.94, 15.58, 41.15], [-14.08, 10.48, 39.86], [-15.89, 11.77, 38.56], [-11.71, 15.46, 35.92], [-13.85, 10.34, 34.62], [-15.67, 11.67, 33.33]], "relaxed_positions_A": [[-10.35, 14.35, 8.11], [-12.42, 13.27, 7.37], [-12.42, 11.83, 9.6], [-10.35, 16.12, 9.78], [-10.35, 14.73, 11.82], [-12.42, 13.37, 11.76], [-12.42, 11.8, 13.86], [-10.35, 16.09, 13.86], [-10.35, 14.75, 15.93], [-12.42, 13.4, 15.93], [-12.42, 11.8, 18.0], [-10.35, 16.09, 18.0], [-10.35, 14.75, 20.07], [-12.42, 13.4, 20.07], [-12.42, 11.8, 22.14], [-10.35, 16.09, 22.14], [-10.35, 14.75, 24.21], [-12.42, 13.4, 24.21], [-12.45, 11.8, 26.29], [-10.37, 16.08, 26.28], [-10.36, 14.74, 28.36], [-12.43, 13.38, 28.41], [-12.41, 11.37, 30.08], [-10.35, 15.82, 30.54], [-6.21, 8.45, 8.11], [-8.28, 7.37, 7.37], [-8.28, 5.93, 9.6], [-6.21, 10.22, 9.78], [-6.21, 8.83, 11.82], [-8.28, 7.47, 11.76], [-8.28, 5.9, 13.86], [-6.21, 10.2, 13.86], [-6.21, 8.85, 15.93], [-8.28, 7.5, 15.93], [-8.28, 5.9, 18.0], [-6.21, 10.2, 18.0], [-6.21, 8.85, 20.07], [-8.28, 7.5, 20.07], [-8.28, 5.9, 22.14], [-6.21, 10.2, 22.14], [-6.21, 8.85, 24.21], [-8.28, 7.5, 24.21], [-8.26, 5.89, 26.25], [-6.21, 10.2, 26.26], [-6.2, 8.89, 28.35], [-8.27, 7.54, 28.3], [-4.17, 11.47, 29.95], [-6.2, 10.0, 30.52], [-10.35, 8.45, 8.11], [-8.28, 13.27, 7.37], [-8.28, 11.83, 9.6], [-10.35, 10.22, 9.78], [-10.35, 8.83, 11.82], [-8.28, 13.37, 11.76], [-8.28, 11.8, 13.86], [-10.35, 10.2, 13.86], [-10.35, 8.85, 15.93], [-8.28, 13.4, 15.93], [-8.28, 11.8, 18.0], [-10.35, 10.2, 18.0], [-10.35, 8.85, 20.07], [-8.28, 13.4, 20.07], [-8.28, 11.8, 22.14], [-10.35, 10.2, 22.14], [-10.35, 8.85, 24.21], [-8.28, 13.4, 24.21], [-8.29, 11.79, 26.26], [-10.37, 10.2, 26.26], [-10.35, 8.86, 28.33], [-8.28, 13.4, 28.34], [-8.29, 11.4, 29.98], [-10.33, 9.93, 30.51], [-2.07, 8.45, 8.11], [-4.14, 7.37, 7.37], [-4.14, 5.93, 9.6], [-2.07, 10.22, 9.78], [-2.07, 8.83, 11.82], [-4.14, 7.47, 11.76], [-4.14, 5.9, 13.86], [-2.07, 10.2, 13.86], [-2.07, 8.85, 15.93], [-4.14, 7.5, 15.93], [-4.14, 5.9, 18.0], [-2.07, 10.2, 18.0], [-2.07, 8.85, 20.07], [-4.14, 7.5, 20.07], [-4.14, 5.9, 22.14], [-2.07, 10.2, 22.14], [-2.07, 8.85, 24.21], [-4.14, 7.5, 24.21], [-4.12, 5.9, 26.27], [-2.05, 10.19, 26.28], [-2.05, 8.91, 28.4], [-4.12, 7.56, 28.33], [-4.17, 5.61, 30.01], [-2.1, 10.08, 30.56], [-14.49, 14.35, 8.11], [-0.0, 1.47, 7.37], [0.0, 0.03, 9.6], [2.07, 4.32, 9.78], [-14.49, 14.73, 11.82], [-0.0, 1.58, 11.76], [0.0, 0.0, 13.86], [2.07, 4.3, 13.86], [2.07, 2.95, 15.93], [0.0, 1.6, 15.93], [0.0, 0.0, 18.0], [2.07, 4.3, 18.0], [2.07, 2.95, 20.07], [0.0, 1.6, 20.07], [0.0, 0.0, 22.14], [2.07, 4.3, 22.14], [2.07, 2.95, 24.21], [0.0, 1.6, 24.21], [-0.02, 0.02, 26.31], [2.06, 4.28, 26.3], [2.07, 2.96, 28.41], [-0.01, 1.6, 28.43], [-12.41, 17.32, 30.14], [2.04, 4.1, 30.58], [-2.07, 2.56, 8.11], [-0.0, 7.37, 7.37], [0.0, 5.93, 9.6], [-2.07, 4.32, 9.78], [-2.07, 2.93, 11.82], [-0.0, 7.47, 11.76], [0.0, 5.9, 13.86], [-2.07, 4.3, 13.86], [-2.07, 2.95, 15.93], [0.0, 7.5, 15.93], [0.0, 5.9, 18.0], [-2.07, 4.3, 18.0], [-2.07, 2.95, 20.07], [0.0, 7.5, 20.07], [0.0, 5.9, 22.14], [-2.07, 4.3, 22.14], [-2.07, 2.95, 24.21], [0.0, 7.5, 24.21], [0.01, 5.91, 26.3], [-2.05, 4.28, 26.3], [-2.06, 2.99, 28.43], [0.01, 7.54, 28.39], [-0.01, 5.59, 30.1], [-2.12, 4.18, 30.59], [-1.51, 1.49, 46.45], [0.49, 2.28, 45.16], [-1.31, 3.57, 43.88], [-1.28, 1.36, 41.21], [0.71, 2.16, 39.91], [-1.09, 3.44, 38.62], [-1.0, 1.18, 35.93], [1.0, 1.99, 34.67], [-0.78, 3.24, 33.35], [-3.24, 4.93, 46.45], [-1.24, 5.72, 45.16], [-3.03, 7.01, 43.88], [-3.0, 4.8, 41.21], [-1.01, 5.6, 39.91], [-2.82, 6.88, 38.62], [-2.73, 4.64, 35.91], [-0.74, 5.43, 34.61], [-2.54, 6.74, 33.31], [0.56, 4.44, 46.45], [2.56, 5.23, 45.16], [0.76, 6.51, 43.88], [0.79, 4.31, 41.21], [2.78, 5.1, 39.91], [0.98, 6.39, 38.62], [1.05, 4.16, 35.91], [3.05, 4.94, 34.62], [1.24, 6.26, 33.32], [-1.17, 7.88, 46.45], [-3.31, 2.77, 45.16], [-5.1, 4.06, 43.88], [-0.93, 7.75, 41.21], [-3.08, 2.65, 39.91], [-4.89, 3.94, 38.62], [-0.65, 7.57, 35.92], [-2.79, 2.48, 34.66], [-4.58, 3.73, 33.36], [-7.03, 5.42, 46.45], [-5.03, 6.21, 45.16], [-6.83, 7.5, 43.88], [-6.8, 5.29, 41.21], [-4.81, 6.09, 39.91], [-6.61, 7.38, 38.62], [-6.51, 5.12, 35.93], [-4.53, 5.91, 34.62], [-6.33, 7.21, 33.33], [-8.76, 8.86, 46.45], [-6.76, 9.66, 45.16], [-8.55, 10.94, 43.88], [-8.52, 8.73, 41.21], [-6.53, 9.53, 39.91], [-8.34, 10.82, 38.62], [-8.27, 8.56, 35.93], [-6.25, 9.35, 34.66], [-8.06, 10.65, 33.4], [-4.96, 8.37, 46.45], [-2.96, 9.16, 45.16], [-4.76, 10.45, 43.88], [-4.73, 8.24, 41.21], [-2.74, 9.04, 39.91], [-4.54, 10.33, 38.62], [-4.46, 8.06, 35.92], [-2.45, 8.86, 34.65], [-4.25, 10.13, 33.38], [-6.69, 11.81, 46.45], [-8.83, 6.71, 45.16], [-10.62, 7.99, 43.88], [-6.45, 11.68, 41.21], [-8.6, 6.58, 39.91], [-10.41, 7.87, 38.62], [-6.15, 11.49, 35.96], [-8.32, 6.4, 34.66], [-10.12, 7.68, 33.36], [-12.55, 9.35, 46.45], [-10.55, 10.15, 45.16], [-12.35, 11.43, 43.88], [-12.32, 9.22, 41.21], [-10.33, 10.02, 39.91], [-12.13, 11.31, 38.62], [-12.07, 9.06, 35.93], [-10.05, 9.84, 34.65], [-11.87, 11.17, 33.38], [-14.28, 12.79, 46.45], [-12.28, 13.59, 45.16], [-14.07, 14.87, 43.88], [-14.04, 12.66, 41.21], [-12.05, 13.46, 39.91], [-13.86, 14.75, 38.62], [-13.76, 12.47, 35.96], [-11.77, 13.29, 34.7], [-13.54, 14.54, 33.36], [-10.48, 12.3, 46.45], [-8.48, 13.1, 45.16], [-10.28, 14.38, 43.88], [-10.25, 12.17, 41.21], [-8.26, 12.97, 39.91], [-10.06, 14.26, 38.62], [-9.96, 11.98, 35.97], [-7.97, 12.79, 34.69], [-9.76, 14.05, 33.37], [-12.21, 15.74, 46.45], [-14.35, 10.64, 45.16], [-16.14, 11.92, 43.88], [-11.97, 15.61, 41.21], [-14.12, 10.51, 39.91], [-15.93, 11.8, 38.62], [-11.72, 15.46, 35.92], [-13.86, 10.34, 34.63], [-15.67, 11.67, 33.34]], "largest_force_eV_per_A": 0.021}, "notes_on_the_results": {"warnings": ["PtSe₂ has few states at its Fermi level, which its faces, strain or doping can therefore move, and it's calculated without spin–orbit coupling. On this k-mesh its slab shows a gap of 0.16 eV, within which that level is unsure, and the standard errors allow half of it.", "The calculated cell of PtSe₂ differs in shape from its measured one by over 5%, so the fit and the strains may not be the real crystal's."]}, "run_times": ["structure search with the learned potential PET-MAD and D3 (252 atoms): 390 s on 16 vCPUs (AMD EPYC).", "r²SCAN+rVV10 potentials and edges of a bulk crystal in our DFT code (4 atoms): 4 s on 16 vCPUs (AMD EPYC).", "HSE06 band edges of a bulk crystal in our DFT code (4 atoms): 7 s on 16 vCPUs (AMD EPYC).", "r²SCAN+rVV10 relaxation of a slab in our DFT code, 5 runs (108 to 252 atoms): 96 to 1,917 s each on 16 vCPUs (AMD EPYC, Intel Xeon).", "r²SCAN+rVV10 single point of a slab in our DFT code, 2 runs (252 atoms): 553 to 713 s each on 60 vCPUs (AMD EPYC, Intel Xeon).", "r²SCAN+rVV10 single point of a slab in our DFT code, 3 runs (108 to 144 atoms): 474 to 671 s each on 16 vCPUs (AMD EPYC, Intel Xeon)."]}